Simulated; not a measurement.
{"formula": "Ag2Ga2Te3Se", "space_group": "C2", "property": "phonon spectrum", "method": {"name": "harmonic phonons by finite displacements in r²SCAN+rVV10", "program": "The DFT code for the forces and phonopy 4.13 for the dynamical matrices, with our own scripts for the force constants, their interpolation and the sums", "known_error": "In our tests of r²SCAN on insulators without moments, the highest optical frequency at Γ, without any longitudinal shift, was typically 1.3% from the measured one (91 crystals) and the entropy at 298 K 1.2% (62), with nine in ten within about 6 and 4%, but one soft polar mode was 30% too low. Those tests had phonopy's usual interpolation, and not this one, which hasn't been tested against measurement. It's least sure for the softest sound waves, which it can make too stiff or too soft, and so for the displacements, above all in layers, chains or molecules."}, "notes": ["The force constants are from frozen waves at 6 distinct wavevectors, on a superlattice that is at least 12 Å across. One further wave was calculated apart, and the interpolation doesn't use it.", "The LO–TO splitting is from Born charges and ε∞ found by perturbation theory with r²SCAN.", "The optical frequencies at Γ are without the shift of the longitudinal modes.", "The sums over the modes are given whether or not the crystal survives to each temperature, and leave out anharmonicity and thermal expansion.", "An instability between the calculated wavevectors could be missed, as could a weak one to a uniform strain.", "The Debye temperature is that of a Debye spectrum with the same mean frequency, and can lie far from the usual one, which rests on the sound waves.", "Wavevectors q are in the reciprocal axes of the conventional cell.", "The values leave out spin–orbit coupling.", "The remaining notes are on the crystal's structure and ground state.", "r²SCAN+rVV10 puts Cu's and Ag's filled d levels too high, so such a compound's gap is typically 0.6 to 1.1 eV too narrow, and can close.", "With spin–orbit coupling a gap in r²SCAN+rVV10 is usually too narrow, so it needn't be nearer the real one than the gap without."], "values": {"has_imaginary_modes": false, "highest_frequency_cm-1": 242, "optical_frequencies_at_gamma_cm-1": [24, 27, 53, 56, 68, 70, 116, 118, 130, 133, 133, 140, 146, 153, 157, 199, 203, 205, 210, 225, 225], "highest_longitudinal_frequency_at_gamma_cm-1": 242, "frequencies_at_zone_boundary_cm-1": {"q = (1, 0, 0)": [24, 26, 40, 42, 43, 45, 52, 54, 90, 94, 119, 122, 129, 137, 139, 148, 156, 157, 201, 202, 210, 222, 233, 234], "q = (1, 0, 1/2)": [28, 33, 38, 44, 51, 57, 63, 66, 93, 93, 115, 115, 125, 128, 144, 145, 158, 160, 197, 200, 206, 220, 227, 236], "q = (1/2, 1/2, 0)": [28, 33, 38, 43, 52, 57, 62, 67, 91, 94, 111, 115, 122, 137, 141, 150, 155, 159, 197, 203, 212, 214, 227, 234], "q = (1/2, 1/2, 1/2)": [29, 29, 33, 35, 40, 41, 61, 63, 100, 102, 118, 120, 129, 135, 137, 152, 154, 161, 200, 206, 209, 213, 228, 230], "q = (0, 0, 1/2)": [31, 32, 38, 41, 51, 56, 67, 67, 87, 92, 112, 114, 125, 140, 144, 150, 150, 160, 201, 203, 206, 219, 225, 232]}, "dispersion_cm-1": {"(ζ, 0, 0)": {"ζ = 0": [0, 0, 0, 24, 27, 53, 56, 68, 70, 116, 118, 130, 133, 136, 140, 146, 155, 158, 203, 205, 205, 210, 225, 235], "ζ = 1/4": [13, 13, 23, 26, 28, 53, 55, 66, 68, 116, 118, 130, 131, 136, 140, 145, 155, 158, 203, 204, 207, 212, 226, 235], "ζ = 1/2*": [21, 22, 29, 30, 40, 52, 55, 62, 64, 117, 119, 123, 130, 136, 139, 145, 156, 158, 202, 202, 209, 216, 228, 235], "ζ = 3/4*": [24, 26, 36, 37, 42, 48, 56, 58, 73, 108, 119, 122, 129, 137, 139, 147, 156, 157, 201, 202, 210, 220, 231, 234], "ζ = 1": [24, 26, 40, 42, 43, 45, 52, 54, 90, 94, 119, 122, 129, 137, 139, 148, 156, 157, 201, 202, 210, 222, 233, 234]}, "(0, ζ, 0)": {"ζ = 0": [0, 0, 0, 25, 27, 53, 56, 68, 70, 116, 119, 129, 133, 133, 142, 146, 153, 157, 199, 203, 210, 213, 225, 234], "ζ = 1/4*": [21, 24, 28, 35, 43, 53, 57, 66, 69, 111, 115, 125, 127, 136, 142, 150, 153, 157, 197, 203, 211, 213, 226, 233], "ζ = 1/2*": [32, 32, 34, 42, 56, 56, 58, 67, 83, 102, 109, 117, 122, 137, 141, 150, 156, 159, 197, 203, 211, 214, 228, 233], "ζ = 3/4*": [29, 33, 39, 43, 46, 49, 56, 61, 96, 96, 112, 117, 126, 137, 138, 148, 158, 159, 200, 206, 207, 219, 231, 233], "ζ = 1": [24, 26, 40, 42, 43, 45, 52, 54, 90, 94, 119, 122, 129, 137, 139, 148, 156, 157, 201, 202, 210, 222, 233, 234]}, "(0, 0, ζ)": {"ζ = 0": [0, 0, 0, 24, 27, 53, 56, 68, 70, 117, 118, 129, 133, 133, 140, 146, 154, 159, 203, 204, 205, 217, 225, 230], "ζ = 1/8*": [12, 15, 24, 28, 28, 53, 56, 68, 69, 115, 117, 128, 132, 134, 141, 146, 155, 158, 203, 204, 205, 217, 225, 230], "ζ = 1/4*": [22, 26, 30, 34, 46, 54, 57, 67, 68, 110, 114, 123, 129, 137, 143, 148, 154, 158, 203, 204, 205, 217, 225, 231], "ζ = 3/8*": [29, 32, 34, 41, 50, 56, 66, 67, 73, 102, 112, 117, 126, 139, 144, 149, 151, 160, 202, 203, 206, 218, 225, 231], "ζ = 1/2": [31, 32, 38, 41, 51, 56, 67, 67, 87, 92, 112, 114, 125, 140, 144, 150, 150, 160, 201, 203, 206, 219, 225, 232]}}, "density_of_states": {"bin_width_cm-1": 20, "percent_of_modes": [0, 15, 13, 7, 3, 11, 11, 13, 2, 3, 14, 9, 0]}, "mean_frequency_cm-1": 122, "mean_frequency_by_element_cm-1": {"Ag": 79, "Ga": 164, "Te": 114, "Se": 150}, "debye_temperature_of_the_mean_frequency_K": 234, "widest_gap_cm-1": 35, "branch_groups": [{"branches": 18, "range_cm-1": [0, 162], "kinetic_energy_percent": {"Te": 42, "Ag": 33, "Ga": 12, "Se": 12}}, {"branches": 6, "range_cm-1": [197, 242], "kinetic_energy_percent": {"Ga": 63, "Te": 23, "Se": 14}}], "zero_point_energy_meV_per_atom": 22.7, "vibrational_free_energy_meV_per_atom": {"50 K": 21, "100 K": 13, "200 K": -15, "298 K": -55, "600 K": -221, "1000 K": -502}, "vibrational_entropy_J_per_K_mol_atoms": {"50 K": 8.9, "100 K": 19.5, "200 K": 34.2, "298 K": 43.7, "600 K": 60.8, "1000 K": 73.4}, "isochoric_heat_capacity_J_per_K_mol_atoms": {"50 K": 11.6, "100 K": 18.8, "200 K": 23.0, "298 K": 24.0, "600 K": 24.7, "1000 K": 24.9}, "isochoric_specific_heat_at_298_K_J_per_g_K": 0.235, "mean_on_site_force_constant_N_per_m": {"Ag": 52, "Ga": 130, "Te": 122, "Se": 123}, "rms_displacement_along_one_axis_at_298_K_Å": {"Ag": 0.175, "Ga": 0.121, "Te": 0.125, "Se": 0.124}, "rms_displacement_along_one_axis_at_0_K_Å": {"Ag": 0.054, "Ga": 0.046, "Te": 0.042, "Se": 0.046}, "rms_displacement_by_axis_at_298_K_Å": {"Ag": {"a": 0.176, "b": 0.17, "c": 0.179}, "Ga": {"a": 0.117, "b": 0.123, "c": 0.123}, "Te": {"a": 0.133, "b": 0.123, "c": 0.12}, "Se": {"a": 0.114, "b": 0.12, "c": 0.124}}}, "structure": {"cell": {"a": 13.197, "b": 6.291, "c": 6.198, "beta": 117.02}, "sites": [["Ag", "4c", 0.1179, 0, 0.857], ["Ga", "4c", 0.1218, 0.4778, 0.3822], ["Te", "2a", 0, 0.7118, 0], ["Te", "4c", 0.2499, 0.7345, 0.7341], ["Se", "2b", 0, 0.2663, 0.5]], "relaxed_in": "r²SCAN+rVV10", "starting_structure": "a calculated one from the Open Quantum Materials Database"}, "ground_state": {"method": "r²SCAN+rVV10", "program": "dft", "energy_above_hull_meV_per_atom": 9, "magnetic_order": "none"}, "notes_on_the_results": {"notes": ["For the interpolation, each force constant, apart from the dipoles' part, which is summed by Ewald's method, is shared among its pair's periodic images, with weights that fall as the seventh power of their distance, and the shares are then adjusted to meet Born and Huang's conditions of rotational invariance and zero stress. That leaves the modes at the superlattice's own wavevectors as they were calculated.", "Calculated apart, the lowest mode is 13 cm⁻¹ at q = (1/4, 0, 0), where the interpolation gives 12.", "The zone's boundary is listed only where a wave doubles the cell. The softest mode there has 61% of its kinetic energy on Ag and 30% on Te. Ag moves furthest.", "The dispersion's lines are in the reciprocal axes of the conventional cell, and run from Γ up to the wave that doubles the primitive cell. A point with * is interpolated, which is least sure for the lowest branches, and can make a real mode imaginary, or an imaginary one real. At ζ = 0 the longitudinal modes have their shift for that direction."]}, "run_times": {"this_property": ["r²SCAN+rVV10 single point, 127 runs: from 18 s (8 atoms, 256 k-points) to 5.3 min (64 atoms, 40 k-points) on 16 vCPUs (AMD EPYC), summing to 2.2 h.", "r²SCAN DFPT permittivity and Born charges with their ground state (8 atoms, 180 k-points, further k-points of its own for the field's response): 3.7 min on 16 vCPUs (AMD EPYC).", "phonopy, phonon spectrum and thermal properties from given force constants (8 atoms): 3 s on 4 vCPUs (Intel Xeon).", "phonopy, phonon spectrum and thermal properties from given force constants (8 atoms): 15 s on 1 vCPU (Intel Xeon).", "phonopy, phonon density of states from given force constants (8 atoms): 6 s on 1 vCPU (Intel Xeon).", "phonopy, phonon dispersion from given force constants (8 atoms): 1 s on 1 vCPU (Intel Xeon).", "Together these used 35 vCPU-hours."]}}